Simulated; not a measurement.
{"formula": "Sr2Cu3AuSb4", "space_group": "P-4m2", "property": "optical response and colour of a metal", "method": {"name": "r²SCAN", "program": "dft", "known_error": "In our tests on 21 metals, its reflectance near 633 nm missed the measured one by 4 percentage points in the median, but by 19 to 28 in copper, TiN and AuAl₂, and in an earlier test by 38 in VN."}, "notes": ["The spectrum is that of independent particles, without local fields or spin–orbit coupling. The free electrons' damping isn't calculated, but taken as 0.1 eV. The transitions between bands are smeared by 0.1 eV, and their lifetimes, which would smooth peaks and dips, are left out.", "A reflectance is a flat surface's at normal incidence, and the colour is that of its mirror reflection in daylight. They and ε are means over polarisations. The film is free-standing and has that mean ε, and the sunlight is AM1.5G. The sphere is far smaller than the wavelength, and a value for a range is a mean over photon energy. The dip is the lowest clear local minimum from 390 to 750 nm, and its place is only rough.", "r²SCAN puts the filled d bands of Cu too high, so any transitions from them begin too low, in a true metal by some tenths of an eV.", "The lowest plasmon is taken as the first energy at which ε₁ rises through zero with an ε₂ under 2, or under 5 if that zero is sharp. The strongest peak of energy loss can lie far higher. Over 8 eV ε₁ often grazes zero, so the plasmon can be many eV wide, and another zero could have counted. Its energy hasn't been tested against measurement."], "structure": {"cell": {"a": 4.623, "c": 10.868}, "sites": [["Sr", "2g", 0, 0.5, 0.2412], ["Cu", "1a", 0, 0, 0], ["Cu", "2g", 0, 0.5, 0.6269], ["Au", "1b", 0.5, 0.5, 0], ["Sb", "1c", 0.5, 0.5, 0.5], ["Sb", "1d", 0, 0, 0.5], ["Sb", "2g", 0, 0.5, 0.8622]], "relaxed_in": "r²SCAN", "starting_structure": "a calculated one from the Alexandria database"}, "values": {"unscreened_plasma_energy_of_free_electrons_eV": 4.46, "least_unscreened_plasma_energy_over_polarisations_eV": 2.55, "polarisation_of_plasmon_and_onset": "across c", "lowest_plasmon_eV": 13.2, "interband_onset_eV": null, "reflectance_percent": {"450 nm": 51, "550 nm": 44, "633 nm": 37, "650 nm": 36}, "permittivity_at_633_nm": {"ε1": 9.9, "ε2": 9.8}, "dip_in_reflectance": {"wavelength_nm": 680, "reflectance_percent": 35}, "interband_ε2": {"0.5 eV": 46, "0.75 eV": 23, "1 eV": 14, "1.25 eV": 6.2, "1.5 eV": 5.0, "2 eV": 10, "3 eV": 14, "5 eV": 6.9}, "colour_CIELAB": {"L*": 72, "a*": -3, "b*": -7, "C*": 8}, "sunlight_absorbed_by_an_opaque_piece_percent": 48, "daylight_through_a_10_nm_film_percent": 29, "width_of_hyperbolic_range_eV": 0.37, "absorption_of_a_small_sphere_in_water_um2_per_um3": {"400 to 700 nm": 13, "700 to 1350 nm": 9.3}, "mean_interband_ε2_from_800_to_2500_nm": 16}, "ground_state": {"method": "r²SCAN", "program": "dft", "energy_above_hull_meV_per_atom": 43, "magnetic_order": "none"}, "notes_on_the_results": {"notes": ["The free electrons' plasma energy is 4.46 eV (5.2 across c and 2.5 along c). The plasmon is given for light polarised across c, where the crystal conducts best. That polarisation's ε₁ first rises through zero at 1.69 eV, but with an ε₂ of 6.8 that is too damped to count as a plasmon. The lowest zero that is sharp, or has little loss, is the plasmon at 13.20 eV.", "Up to 8 eV, the mean ε₂ of the transitions between bands has a local peak of 19 at 2.6 eV. For light polarised across c, the ε₂ of the transitions between bands is already over 1 at 0.3 eV, the lowest energy that is looked at, so no onset is given. A clear window, in which it stays under 1 just above the plasmon, is looked for only where the plasmon lies under 5 eV.", "At 633 nm, by axis, ε is 5.7 + 8.6i across c and 18 + 12i along c. Depending on the polarisation, it reflects 33% across c and 44% along c, a contrast of 11 points.", "Between 0.5 and 5 eV, a small sphere of it in water absorbs with its most prominent peak at 1.58 eV, where its cross-section for each volume is 18 μm² per μm³ and ε is −3.0 + 6.6i for the polarisation that absorbs most. By 5 eV that cross-section has risen further, to 75. The sphere's plasmon needs ε₁ near −3.5 and a small ε₂.", "From 1.09 eV to 1.46 eV the crystal is hyperbolic: ε₁ is negative for one polarisation and positive for another, and in both larger in size than ε₂. The loss matters least at 1.16 eV, where ε is −22 + 12i across c and 5.6 + 3.0i along c. Its lower end is set by the positive ε₁, and just beyond it ε is 3.3 + 3.4i along c. Its upper end is set by the negative ε₁, and just beyond it ε is −6.7 + 6.9i across c."]}, "run_times": {"this_property": ["r²SCAN single point with independent-particle optics (10 atoms, 256 k-points, 128-point k-mesh for the optics, 156 bands, k·p interpolation between the k-points): 2.3 min on 4 vCPUs (AMD EPYC)."]}}